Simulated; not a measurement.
{"formula": "K2PbS2", "space_group": "P2_1/c", "property": "Bader charges", "method": {"name": "r²SCAN+rVV10, with Bader's analysis of the density", "program": "our DFT code", "known_error": "In our tests on over 100 crystals, our DFT code's and VASP's mean charges of an element differed by 0.01 e in the median, and by about 0.3 e at most, in perchlorates, where our DFT code's match a calculation with all the electrons."}, "notes": ["Sites are numbered by element in the order of the structure's list, and are given only where an element's atoms differ by 0.05 e or more.", "A Bader charge is not an oxidation state: in a salt it's usually smaller, and in an alloy it also counts how the atoms share the space.", "Our own script averages the atoms' charges, and gives any maximum of the density on a bond between two like atoms of a non-metal or metalloid to those atoms.", "The values leave out spin–orbit coupling.", "The remaining notes are on the crystal's structure and ground state.", "With spin–orbit coupling a gap in r²SCAN+rVV10 is usually too narrow, so it needn't be nearer the real one than the gap without."], "caution": "The crystal's structure or ground state is in some doubt; see the notes after the results.", "structure": {"cell": {"a": 10.554, "b": 7.927, "c": 7.704, "beta": 104.45}, "sites": [["K", "4e", 0.0305, 0.2384, 0.0128], ["K", "4e", 0.3139, 0.6528, 0.0063], ["Pb", "4e", 0.3572, 0.1565, 0.9392], ["S", "4e", 0.1468, 0.5343, 0.2838], ["S", "4e", 0.4631, 0.5406, 0.7188]], "relaxed_in": "r²SCAN+rVV10", "starting_structure": "a calculated one from the Open Quantum Materials Database"}, "values": {"mean_charges_e": {"K": 0.8, "Pb": 0.81, "S": -1.2}, "charges_of_unlike_sites_e": {"S1": -1.33, "S2": -1.07}, "mean_basin_volumes_Å3": {"K": 22.7, "Pb": 32.2, "S": 37.4}}, "ground_state": {"method": "r²SCAN+rVV10", "program": "our DFT code", "energy_above_hull_meV_per_atom": 18, "magnetic_order": "none"}, "notes_on_the_results": {"notes": ["The basins leave out 2% of the cell, where the density is under 0.001 electrons per bohr³.", "The remaining notes are on the crystal's structure and ground state.", "Spin–orbit coupling narrows the gap in r²SCAN+rVV10 little, if at all. In our tests on such compounds of Pb, Bi or Po, that gap was typically 20 to 30% narrower than HSE06's, which may itself be too wide."]}, "run_times": {"this_property": ["Our DFT code, r²SCAN+rVV10 single point with Bader charges (20 atoms, 60 k-points): 19 s on 16 vCPUs (Intel Xeon)."]}}